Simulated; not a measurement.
{"material": "amorphous SiO₂/largely crystalline HfO₂ with an oxide layer of 50% Li and 50% Ta", "family": "dipole layers between amorphous silica and largely crystalline hafnia", "design": {"dopant": "Li", "codopant": "Ta", "share": 50}, "added_cations_1e14_per_cm2": {"Li": 3.63, "Ta": 3.63}, "method": "Learned potentials made this structure. NEP89 quenched the two films, and PET-MAD relaxed them, and then, with every mass set to 25 u, melted the middle of the stack at 5000 K, held it at 3200 K for 4.5 ps, cooled it to 1400 K in 9 ps and then to 100 K, and relaxed it. r²SCAN at 500 eV (PAW, Γ point, dipole correction) then relaxed it for up to 12 steps, towards 0.12 eV/Å. Atoms tagged 0 stayed where the potentials put them, and those tagged 2 moved as one body. The undoped stacks' and crystalline oxides' values were calculated beforehand in the DFT code, with the same PAW files. A threshold shift is the vacuum step of a blank, which is the same stack with a layer of HfO₂, less this stack's.", "check_against_measurements": "This method missed its check: for six elements, differences between mean shifts were 0.32 V off, where 0.25 was allowed and predicting no change gives 0.44. That supports a large change's direction, and not its size. The other quantities are unchecked. No measured shift was compared for Li.", "limits": "There is no silicon channel, gate metal or fixed charge, and the layer was put at the interface by hand. The potentials have no explicit long-range electrostatics. PET-MAD's energies favour large dipoles more than r²SCAN's do, so it probably exaggerates differences between layers. The slab's free faces can set its gap. The melt's height is fixed by an assumed volume for each oxide, which the added thickness mostly repeats.", "note": "This is one small glass. Its step scatters from glass to glass by 0.6 to 1.2 V, depending on the layer, so only the mean of many is a prediction. A state's shares are as the DFT code divides it among the atoms, and another division would give other shares.", "zero_of_the_shifts": "The blank only adds HfO₂ to HfO₂, which should shift nothing, yet its vacuum step lies 0.26 ± 0.05 V from that of the stack with no layer, for an unknown cause. So the zero of these shifts is unsure by about that much, and those from the blank were mostly more negative than the measured ones.", "threshold_shift_of_all_cells_V": {"mean": -0.584, "standard_error": 0.069, "cells": 128, "mean_from_the_stack_with_no_layer": -0.319}, "r2SCAN": {"vacuum_step_hafnia_less_silica_eV": -2.72, "slab_gap_eV": 2.947, "highest_filled_state_shares": {"O": 0.94, "Si": 0.05, "Hf": 0.0, "Ta": 0.0, "Li": 0.02}, "lowest_empty_state_shares": {"O": 0.4, "Si": 0.0, "Hf": 0.6, "Ta": 0.0, "Li": 0.0}, "threshold_shift_V": 0.862, "largest_force_left_eV_per_angstrom": 0.068, "dopants": {"Li": {"effective_coordination_number": 2.84, "oxygen_bond_angstrom": 1.894, "share_of_its_oxygens_on_Si": 0.23, "share_of_its_oxygens_on_Hf": 0.69}, "Ta": {"effective_coordination_number": 4.58, "oxygen_bond_angstrom": 1.904, "share_of_its_oxygens_on_Si": 0.16, "share_of_its_oxygens_on_Hf": 0.74}}, "Si_O_Si_bridges": 44, "oxygens_on_one_Si": 8, "O_O_bonds": 0}, "structure_from_the_learned_potentials": {"cell_angstrom": [10.5, 10.5, 29.0], "elements": "O O Si O Si O O O O O Si Si O O O O O O O Si O O Si O O O O O Si O O O O Si O Si O Si O O Si O O O Si O O O Si O Si Si Si Si Si O O O O O O O O O Si Si Si Si O Si O Si Hf O O O Hf Hf O O O O O O Hf Hf O O O O O O O O O O O O O O O Hf Hf O O Hf Hf O O Hf Hf O O O Hf O O Hf Hf Hf O Hf O O O O O Hf O O Hf Hf O Hf O O O O Hf Hf O O Hf Hf O Ta O O O O Li O O O Li Li Li Ta O Ta Ta O O O", "tags": "00010011011110000011101100110101000001010110010010111111110011111000000011221221212122212111122122222211211112222122112211212112221121111212111211111111111111111111", "positions_angstrom": [[3.497, 2.172, 6.469], [4.709, 10.22, 8.796], [0.591, 2.062, 8.831], [7.407, 2.564, 9.561], [2.102, 1.363, 6.48], [1.678, 7.81, 5.372], [0.586, 2.009, 10.463], [2.237, 4.575, 11.318], [9.574, 1.588, 8.488], [8.904, 0.486, 10.592], [6.634, 3.928, 9.97], [8.644, 3.972, 12.348], [5.125, 3.796, 10.671], [1.025, 2.388, 5.814], [9.637, 4.157, 6.562], [4.038, 8.484, 6.024], [7.383, 0.137, 8.439], [5.687, 0.768, 6.629], [4.649, 8.502, 10.914], [3.894, 4.661, 11.335], [0.12, 6.081, 10.402], [10.448, 8.305, 9.105], [4.609, 1.01, 9.843], [7.649, 4.54, 11.142], [1.365, 6.654, 7.752], [8.922, 6.267, 8.183], [8.406, 7.589, 10.575], [2.321, 7.843, 10.029], [2.509, 8.99, 6.13], [1.359, 6.509, 12.917], [2.26, 10.498, 5.604], [3.327, 1.172, 10.685], [4.19, 7.248, 8.4], [8.236, 1.189, 9.307], [9.948, 6.637, 5.837], [6.011, 10.142, 7.771], [7.526, 5.428, 6.143], [3.878, 7.455, 9.956], [5.747, 3.474, 6.544], [5.133, 9.766, 13.042], [4.978, 2.168, 7.084], [10.116, 4.655, 12.398], [8.966, 2.412, 12.165], [4.911, 2.234, 8.727], [9.001, 5.64, 6.691], [6.44, 7.432, 12.493], [5.216, 6.1, 6.504], [1.629, 1.094, 8.028], [9.965, 1.314, 11.512], [0.963, 3.523, 8.191], [5.018, 8.274, 12.463], [9.56, 6.996, 9.544], [6.293, 0.229, 12.34], [4.494, 5.818, 14.01], [0.867, 5.477, 11.752], [4.212, 6.089, 10.691], [4.347, 4.677, 12.907], [0.33, 0.53, 12.556], [6.573, 4.87, 8.597], [2.074, 9.091, 7.682], [7.562, 9.678, 12.222], [5.91, 0.773, 10.881], [8.754, 7.496, 13.28], [6.474, 1.412, 13.414], [7.91, 8.113, 12.019], [6.244, 4.941, 6.99], [4.938, 7.596, 7.032], [1.471, 7.997, 8.678], [6.199, 8.6, 7.304], [1.042, 6.544, 6.153], [1.518, 5.007, 5.869], [0.704, 3.779, 6.589], [0.841, 6.278, 18.007], [8.066, 2.568, 19.642], [6.324, 6.503, 21.813], [9.824, 3.98, 21.623], [6.24, 3.725, 19.511], [8.074, 5.388, 22.105], [8.07, 9.267, 23.559], [7.705, 1.549, 16.023], [6.324, 3.979, 21.622], [9.76, 4.941, 17.947], [2.824, 6.502, 21.815], [1.99, 3.184, 15.107], [4.573, 5.389, 22.105], [1.072, 0.14, 22.091], [8.077, 6.828, 23.625], [9.825, 2.314, 17.868], [9.823, 1.26, 21.805], [6.235, 2.373, 17.96], [8.093, 10.113, 19.923], [3.051, 8.229, 16.413], [4.466, 0.478, 16.09], [4.571, 9.268, 23.563], [4.574, 6.827, 23.628], [8.106, 5.131, 19.945], [6.321, 9.231, 21.61], [4.572, 4.014, 23.574], [9.824, 6.505, 21.803], [4.571, 1.572, 23.62], [9.824, 9.234, 21.608], [6.324, 7.978, 23.196], [2.85, 3.87, 19.468], [2.828, 10.418, 18.047], [2.824, 9.229, 21.609], [2.904, 9.053, 19.542], [8.038, 1.251, 18.006], [4.479, 2.593, 19.727], [1.022, 10.379, 19.918], [1.072, 5.388, 22.104], [9.824, 7.976, 23.19], [1.074, 4.014, 23.576], [1.073, 1.572, 23.622], [4.939, 3.368, 15.467], [2.824, 7.977, 23.196], [2.823, 1.255, 21.804], [7.02, 7.529, 18.689], [6.741, 2.734, 14.792], [9.824, 2.721, 23.203], [6.323, 2.721, 23.202], [2.09, 9.313, 14.312], [9.91, 9.09, 19.49], [8.072, 4.014, 23.578], [6.451, 5.029, 17.95], [2.822, 3.978, 21.62], [4.594, 10.469, 19.946], [2.54, 5.034, 17.714], [4.572, 0.139, 22.09], [1.069, 6.827, 23.625], [6.323, 1.255, 21.807], [1.972, 7.304, 14.67], [4.629, 1.185, 18.198], [8.073, 1.572, 23.624], [0.915, 1.089, 18.093], [1.065, 5.14, 19.924], [4.559, 5.091, 19.962], [1.193, 2.592, 19.538], [1.072, 9.267, 23.562], [9.868, 3.637, 19.499], [8.073, 0.142, 22.09], [5.935, 5.897, 14.682], [4.497, 7.98, 19.303], [6.213, 9.116, 19.505], [2.823, 2.721, 23.2], [7.856, 4.086, 13.785], [2.862, 10.0, 15.941], [9.543, 7.342, 18.617], [1.28, 0.558, 16.159], [6.87, 8.589, 15.238], [9.76, 10.319, 17.952], [6.281, 10.225, 15.913], [0.757, 6.79, 16.092], [4.069, 7.33, 13.416], [3.324, 5.688, 15.136], [1.956, 0.883, 11.659], [5.075, 6.363, 18.654], [0.617, 0.233, 14.276], [7.478, 7.035, 14.689], [3.068, 2.547, 17.638], [3.212, 3.843, 16.135], [8.054, 6.059, 18.139], [8.274, 6.361, 16.223], [1.359, 7.918, 19.102], [6.336, 10.349, 17.939]]}, "structure_after_r2SCAN": {"cell_angstrom": [10.5, 10.5, 29.0], "elements": "O O Si O Si O O O O O Si Si O O O O O O O Si O O Si O O O O O Si O O O O Si O Si O Si O O Si O O O Si O O O Si O Si Si Si Si Si O O O O O O O O O Si Si Si Si O Si O Si Hf O O O Hf Hf O O O O O O Hf Hf O O O O O O O O O O O O O O O Hf Hf O O Hf Hf O O Hf Hf O O O Hf O O Hf Hf Hf O Hf O O O O O Hf O O Hf Hf O Hf O O O O Hf Hf O O Hf Hf O Ta O O O O Li O O O Li Li Li Ta O Ta Ta O O O", "tags": "00010011011110000011101100110101000001010110010010111111110011111000000011221221212122212111122122222211211112222122112211212112221121111212111211111111111111111111", "positions_angstrom": [[3.497, 2.172, 6.469], [4.709, 10.22, 8.796], [0.591, 2.062, 8.831], [7.415, 2.559, 9.565], [2.102, 1.363, 6.48], [1.678, 7.81, 5.372], [0.582, 2.015, 10.464], [2.244, 4.493, 11.208], [9.574, 1.588, 8.488], [8.898, 0.475, 10.588], [6.659, 3.93, 9.952], [8.677, 3.961, 12.302], [5.161, 3.778, 10.639], [1.025, 2.388, 5.814], [9.637, 4.157, 6.562], [4.038, 8.484, 6.024], [7.383, 0.137, 8.439], [5.687, 0.768, 6.629], [4.688, 8.468, 10.885], [3.896, 4.608, 11.262], [0.124, 6.038, 10.334], [10.448, 8.305, 9.105], [4.605, 1.013, 9.829], [7.685, 4.543, 11.114], [1.365, 6.654, 7.752], [8.922, 6.267, 8.183], [8.392, 7.566, 10.502], [2.321, 7.842, 10.032], [2.509, 8.99, 6.13], [1.422, 6.449, 12.775], [2.26, 10.498, 5.604], [3.345, 1.222, 10.695], [4.19, 7.248, 8.4], [8.236, 1.189, 9.307], [9.948, 6.637, 5.837], [6.011, 10.142, 7.771], [7.526, 5.428, 6.143], [3.872, 7.435, 9.947], [5.747, 3.474, 6.544], [5.176, 9.7, 13.036], [4.978, 2.168, 7.084], [10.154, 4.618, 12.346], [8.968, 2.393, 12.167], [4.911, 2.234, 8.727], [9.001, 5.64, 6.691], [6.485, 7.368, 12.441], [5.216, 6.1, 6.504], [1.629, 1.094, 8.028], [9.965, 1.301, 11.495], [0.963, 3.523, 8.191], [5.064, 8.217, 12.421], [9.571, 6.985, 9.51], [6.301, 0.183, 12.294], [4.52, 5.74, 13.934], [0.895, 5.407, 11.643], [4.193, 6.064, 10.675], [4.336, 4.61, 12.835], [0.331, 0.49, 12.513], [6.573, 4.87, 8.597], [2.074, 9.091, 7.682], [7.566, 9.634, 12.176], [5.909, 0.742, 10.853], [8.822, 7.444, 13.162], [6.503, 1.382, 13.343], [7.94, 8.082, 11.946], [6.244, 4.941, 6.99], [4.938, 7.596, 7.032], [1.471, 7.997, 8.678], [6.199, 8.6, 7.304], [1.042, 6.544, 6.153], [1.518, 5.007, 5.869], [0.704, 3.779, 6.589], [0.905, 6.104, 17.793], [8.153, 2.363, 19.407], [6.416, 6.281, 21.564], [9.916, 3.758, 21.375], [6.333, 3.532, 19.26], [8.165, 5.166, 21.857], [8.161, 9.045, 23.31], [7.834, 1.415, 15.821], [6.415, 3.756, 21.373], [9.85, 4.744, 17.714], [2.915, 6.28, 21.566], [2.029, 3.039, 14.855], [4.665, 5.166, 21.856], [1.164, -0.082, 21.842], [8.168, 6.606, 23.377], [9.928, 2.126, 17.65], [9.914, 1.037, 21.556], [6.331, 2.196, 17.714], [8.185, 9.908, 19.681], [3.157, 8.132, 16.182], [4.571, 0.38, 15.857], [4.662, 9.046, 23.314], [4.665, 6.605, 23.38], [8.188, 4.921, 19.709], [6.412, 9.009, 21.361], [4.663, 3.792, 23.326], [9.915, 6.283, 21.555], [4.663, 1.35, 23.371], [9.915, 9.012, 21.359], [6.416, 7.755, 22.947], [2.935, 3.682, 19.225], [2.932, 10.256, 17.803], [2.915, 9.006, 21.36], [3.004, 8.872, 19.281], [8.146, 1.054, 17.774], [4.568, 2.401, 19.483], [1.123, 10.191, 19.684], [1.164, 5.166, 21.855], [9.915, 7.754, 22.942], [1.166, 3.792, 23.327], [1.164, 1.349, 23.373], [4.983, 3.257, 15.309], [2.915, 7.755, 22.947], [2.914, 1.033, 21.555], [7.082, 7.329, 18.434], [6.822, 2.684, 14.71], [9.915, 2.499, 22.954], [6.414, 2.498, 22.953], [2.13, 9.223, 14.103], [10.014, 8.904, 19.245], [8.163, 3.792, 23.329], [6.549, 4.822, 17.697], [2.913, 3.756, 21.371], [4.687, 10.274, 19.702], [2.583, 4.859, 17.498], [4.663, -0.083, 21.841], [1.16, 6.605, 23.377], [6.414, 1.033, 21.558], [2.018, 7.223, 14.507], [4.726, 1.015, 17.951], [8.164, 1.35, 23.375], [1.02, 0.92, 17.881], [1.147, 4.948, 19.702], [4.652, 4.901, 19.709], [1.284, 2.407, 19.329], [1.163, 9.044, 23.313], [9.955, 3.443, 19.259], [8.164, -0.08, 21.841], [5.944, 5.821, 14.63], [4.58, 7.792, 19.048], [6.302, 8.926, 19.243], [2.914, 2.499, 22.951], [7.887, 4.11, 13.74], [2.968, 9.899, 15.698], [9.616, 7.131, 18.458], [1.382, 0.445, 15.953], [6.987, 8.432, 15.14], [9.867, 10.127, 17.71], [6.378, 10.116, 15.645], [0.799, 6.713, 15.926], [4.116, 7.257, 13.356], [3.328, 5.579, 15.024], [1.952, 0.939, 11.648], [5.163, 6.177, 18.373], [0.612, 0.096, 14.199], [7.543, 6.886, 14.529], [3.125, 2.383, 17.417], [3.231, 3.691, 15.908], [8.139, 5.868, 17.906], [8.394, 6.176, 16.025], [1.441, 7.757, 18.847], [6.426, 10.172, 17.696]]}, "run_times": ["melt and quench of 2 cells with the learned potential PET-MAD, 64 runs (164 atoms): 1,994 to 6,087 s each on 4 vCPUs (AMD EPYC, Intel Xeon).", "r²SCAN relaxation, 128 runs (164 atoms): 133 to 857 s each on 16 vCPUs (AMD EPYC, Intel Xeon).", "HSE06 single point, 4 runs (164 atoms): 592 to 781 s each on 16 vCPUs (AMD EPYC, Intel Xeon)."]}